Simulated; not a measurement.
{"formula": "Y3TaO7", "space_group": "P1", "property": "Bader charges", "method": {"name": "r²SCAN, with Bader's analysis of the density", "program": "our DFT code", "known_error": "In our tests on over 100 crystals, our DFT code's and VASP's mean charges of an element differed by 0.01 e in the median, and by about 0.3 e at most, in perchlorates, where our DFT code's match a calculation with all the electrons."}, "notes": ["Sites are numbered by element in the order of the structure's list, and are given only where an element's atoms differ by 0.05 e or more.", "A Bader charge is not an oxidation state: in a salt it's usually smaller, and in an alloy it also counts how the atoms share the space.", "Our own script averages the atoms' charges, and gives any maximum of the density on a bond between two like atoms of a non-metal or metalloid to those atoms.", "The values leave out spin–orbit coupling.", "The remaining notes are on the crystal's structure and ground state.", "In a wide-gap oxide of Ti, V, Nb, Ta, Mo or W, the gap in r²SCAN is typically 0 to 15% below the measured edge of absorption, by our tests."], "caution": "The crystal's structure or ground state is in some doubt; see the notes after the results.", "structure": {"cell": {"a": 5.601, "b": 7.506, "c": 8.004, "alpha": 62.66, "beta": 89.79, "gamma": 89.76}, "sites": [["Y", "1a", 0, 0, 0], ["Y", "1a", 0.0055, 0.5077, 0.9671], ["Y", "1a", 0.049, 0.6314, 0.434], ["Y", "1a", 0.4901, 0.0778, 0.1946], ["Y", "1a", 0.544, 0.5778, 0.2011], ["Y", "1a", 0.9754, 0.1373, 0.4268], ["Ta", "1a", 0.481, 0.2388, 0.6525], ["Ta", "1a", 0.5097, 0.7384, 0.6685], ["O", "1a", 0.1454, 0.2127, 0.0988], ["O", "1a", 0.1799, 0.102, 0.7272], ["O", "1a", 0.2708, 0.3647, 0.3905], ["O", "1a", 0.2716, 0.8936, 0.4853], ["O", "1a", 0.3013, 0.8144, 0.1895], ["O", "1a", 0.3671, 0.5034, 0.6472], ["O", "1a", 0.3845, 0.6544, 0.9059], ["O", "1a", 0.6253, 0.1495, 0.8928], ["O", "1a", 0.6371, 0.0105, 0.6185], ["O", "1a", 0.7238, 0.3224, 0.1764], ["O", "1a", 0.7478, 0.3969, 0.4841], ["O", "1a", 0.8082, 0.8949, 0.3174], ["O", "1a", 0.8257, 0.6308, 0.6962], ["O", "1a", 0.8944, 0.6956, 0.0894]], "relaxed_in": "r²SCAN", "starting_structure": "a calculated one from the Alexandria database"}, "values": {"mean_charges_e": {"Y": 2.23, "Ta": 2.97, "O": -1.38}, "charges_of_unlike_sites_e": {"Y1": 2.22, "Y2": 2.2, "Y3": 2.25, "Y4": 2.22, "Y5": 2.22, "Y6": 2.27, "Ta1": 3.01, "Ta2": 2.94, "O1": -1.44, "O2": -1.33, "O3": -1.43, "O4": -1.35, "O5": -1.44, "O6": -1.35, "O7": -1.28, "O8": -1.33, "O9": -1.35, "O10": -1.44, "O11": -1.38, "O12": -1.45, "O13": -1.33, "O14": -1.43}, "mean_basin_volumes_Å3": {"Y": 12.7, "Ta": 9.7, "O": 14.5}}, "ground_state": {"method": "r²SCAN", "program": "our DFT code", "energy_above_hull_meV_per_atom": 112, "magnetic_order": "none"}, "notes_on_the_results": {"notes": ["The remaining notes are on the crystal's structure and ground state.", "The crystal lies 112 meV per atom above another structure of this formula, a measured one (COD 1525169) in space group C222_1."]}, "run_times": {"this_property": ["Our DFT code, r²SCAN single point with Bader charges (22 atoms, 140 k-points): 24 s on 16 vCPUs (AMD EPYC)."]}}